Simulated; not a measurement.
{"formula": "CuCrTeO6", "space_group": "P4_2nm", "property": "lattice thermal conductivity", "of": {"temperature_K": 300}, "method": {"name": "the phonons' Boltzmann equation with three-phonon, four-phonon and isotope scattering but none by electrons or spins, and wave-like tunnelling between branches, on forces from r²SCAN", "program": "The DFT code, phono3py 4.13 and FourPhonon 1.3, with our own scripts for the force constants", "known_error": "In our test on six metals, against the lattice's part in published calculations that have the electrons' scattering, three came within 15% and three were about 2 to 4 times too high, and four carbides and nitrides that we checked for their high values were 4 to 9 times too high."}, "notes": ["The conductivity is a mean over directions, for the perfect lattice as it is at 0 K, whether or not that survives to this temperature.", "The force constants were fitted to the forces in 78 randomly displaced supercells, without the long-range forces of Born charges, which need a gap.", "The forces are those of the ferrimagnetic state that was calculated, at 0 K. Heat that the spins carry is left out, and so is their scattering of phonons. That scattering would lower the lattice's part, above all where the spins are disordered.", "In r²SCAN the crystal has no gap, or one of under 0.1 eV. Heat that electrons carry, which is most of a good metal's, is left out, and so is their scattering of phonons. In our test, InAs, InSb and black phosphorus, whose calculated gaps are under 0.1 eV, came within 13% of their measured conductivities. Cu, TiC and θ-TaN came within 15% of the lattice's part in published calculations that have that scattering, but W was 4 times as high. Al was about 2 to 3.5 times as high as published even without it. TiN, HfN, TaC and NbC, which were checked for their high values, were 4 to 9 times as high as published lattice parts.", "The strongest bonds set the cubic forces' share, which says little of a loosely held atom.", "The carriers' medians are weighted by the heat that each mode carries, and that of the free path needn't be the product of the other two. These medians follow whichever modes still carry the heat, so more scattering can raise them.", "Branches are counted from the lowest at each wavevector.", "The phonons' mesh has 405 wavevectors, and a listed mode's share of the heat is that of all its equivalent wavevectors together. The modes nearest Γ also stand for the longer waves that the mesh misses, so their shares, and those of the lowest frequencies, depend on the mesh.", "Tunnelling between branches is in the conductivity, and is left out of the shares of the heat and of the medians.", "The crystal is taken as perfectly ordered, and any mixing of its elements on one kind of site, as in a solid solution, would usually lower the conductivity, and greatly if their masses differ widely.", "An element's sites are numbered in the order in which the structure lists them.", "The heat capacity and the diffusivity too are the vibrations' alone.", "The supercells' electrons are smeared by 0.2 eV, which weakens any anomaly that comes from the Fermi surface.", "Wavevectors q are in the reciprocal axes of the conventional cell.", "The values leave out spin–orbit coupling.", "The remaining notes are on the crystal's structure and ground state.", "r²SCAN binds monovalent Cu in oxides too weakly against divalent Cu and the metal, by about 0.1 eV for each Cu atom in our test against measurement. So it makes Cu₂O unstable against CuO and Cu, though the real one is stable.", "Without a U, r²SCAN can turn an insulating oxide or halide with moments into a metal.", "r²SCAN can give a metal moments that are too large, or that the real one lacks, and can choose the wrong order."], "structure": {"cell": {"a": 4.536, "c": 9.013}, "sites": [["Cu", "2a", 0, 0, 0], ["Cr", "2a", 0, 0, 0.3315], ["Te", "2a", 0, 0, 0.6659], ["O", "4c", 0.191, 0.191, 0.5003], ["O", "4c", 0.1978, 0.1978, 0.827], ["O", "4c", 0.199, 0.199, 0.1691]], "relaxed_in": "r²SCAN", "starting_structure": "a calculated one from the Alexandria database"}, "values": {"conductivity_W_per_m_K": 13, "conductivity_by_axis_W_per_m_K": {"a": 12, "b": 12, "c": 14}, "isotopically_pure_conductivity_W_per_m_K": 13, "conductivity_in_100_nm_grains_W_per_m_K": 8.4, "frequency_below_which_heat_is_carried_in_100_nm_grains_cm-1": {"50%": 116, "90%": 237}, "percent_of_heat_by_the_lowest_three_branches_in_100_nm_grains": 59, "lattice_thermal_diffusivity_mm2_per_s": 4.2, "isochoric_heat_capacity_MJ_per_m3_K": 2.98, "heat_carriers": {"median_free_path_nm": 39, "median_speed_km_per_s": 3.7, "median_lifetime_ps": 9.1, "percent_of_heat_capacity_that_carries_half_the_heat": 1.4}, "frequency_below_which_heat_is_carried_cm-1": {"50%": 96, "90%": 197}, "percent_of_heat_by_frequency_cm-1": {"0 to 50": 17, "50 to 100": 36, "100 to 150": 28, "150 to 200": 9, "200 to 250": 4, "250 to 300": 3, "over 300": 3}, "percent_of_heat_by_branch": {"1": 33, "2": 20, "3": 16, "4": 4, "5": 3, "6": 8, "7 to 54": 16}, "modes_that_carry_the_most_heat": [{"branch": 1, "at": "q = (1/9, 0, 0)", "equivalent_wavevectors": 4, "frequency_cm-1": 33, "speed_km_per_s": 4.0, "lifetime_ps": 66, "percent_of_heat": 3.6}, {"branch": 3, "at": "q = (0, 0, 1/5)", "equivalent_wavevectors": 2, "frequency_cm-1": 62, "speed_km_per_s": 8.2, "lifetime_ps": 31, "percent_of_heat": 3.2}, {"branch": 3, "at": "q = (1/9, 0, 1/5)", "equivalent_wavevectors": 8, "frequency_cm-1": 81, "speed_km_per_s": 7.2, "lifetime_ps": 11, "percent_of_heat": 3.2}, {"branch": 1, "at": "q = (1/9, 0, 1/5)", "equivalent_wavevectors": 8, "frequency_cm-1": 42, "speed_km_per_s": 3.8, "lifetime_ps": 35, "percent_of_heat": 3.0}, {"branch": 3, "at": "q = (1/9, 0, 0)", "equivalent_wavevectors": 4, "frequency_cm-1": 51, "speed_km_per_s": 6.1, "lifetime_ps": 18, "percent_of_heat": 2.4}, {"branch": 1, "at": "q = (0, 0, 1/5)", "equivalent_wavevectors": 2, "frequency_cm-1": 30, "speed_km_per_s": 4.0, "lifetime_ps": 85, "percent_of_heat": 2.1}, {"branch": 2, "at": "q = (0, 0, 1/5)", "equivalent_wavevectors": 2, "frequency_cm-1": 30, "speed_km_per_s": 4.0, "lifetime_ps": 85, "percent_of_heat": 2.1}, {"branch": 1, "at": "q = (2/9, 1/9, 1/5)", "equivalent_wavevectors": 16, "frequency_cm-1": 66, "speed_km_per_s": 4.2, "lifetime_ps": 14, "percent_of_heat": 2.1}], "heat_capacity_weighted_anharmonic_linewidth_percent_of_frequency": 1.3, "cubic_forces_at_classical_thermal_displacements_percent_of_harmonic": 15, "four_phonon_percent_of_heat_carrying_phonons_scattering": 6, "tunnelling_percent_of_conductivity": 3}, "ground_state": {"method": "r²SCAN", "program": "dft", "energy_above_hull_meV_per_atom": 20, "magnetic_order": "ferrimagnetic"}, "notes_on_the_results": {"notes": ["The conductivity would be 7% higher without four-phonon scattering, and 1% lower in the relaxation-time approximation.", "Our own correction for the longest sound waves, which phono3py's mesh samples poorly, gives 12% of the conductivity.", "The grains' walls are taken to scatter every phonon. The conductivity in grains includes 0.36 W/(m K) of tunnelling, which was calculated again with the walls' scattering added to the modes' widths.", "By the fitted force constants, the lowest optical mode at Γ is 76 cm⁻¹, moving the atoms mostly perpendicular to c, with 100% of its kinetic energy on O (40% on O3 and 31% on O2); and the lowest mode of the waves that double the cell, at Z, is 71 cm⁻¹, moving the atoms mostly perpendicular to c, with 43% of its kinetic energy on Te, 25% on O, 17% on Cu and 15% on Cr. A mode can be low because its atoms are heavy, so these shares needn't show which atom is held most loosely. But a separate calculation by frozen waves gave 56 cm⁻¹ for the lowest optical mode at Γ. So at least one of the two calculations is off there, and the conductivity may be too.", "A separate calculation of its harmonic spectrum, by frozen waves, found no imaginary mode at its own wavevectors."]}, "run_times": {"this_property": ["Drawing of randomly displaced supercells: 3 s on 4 vCPUs (AMD EPYC).", "r²SCAN single point, 82 runs (spin-polarised): from 39 s (54 atoms, 36 k-points) to 6.2 min (90 atoms, 4×4×4 k-mesh) on 16 vCPUs (AMD EPYC), summing to 3.0 h.", "phono3py and FourPhonon, phonon Boltzmann transport with three-phonon scattering and randomly sampled four-phonon processes, after a fit of force constants to given forces (18 atoms, 405 three-phonon q-points): 2.4 min on 16 vCPUs (AMD EPYC).", "Together these used 48 vCPU-hours."]}}